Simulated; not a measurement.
{"material": "amorphous La₀.₇Ga₀.₃O₁.₅ on GaN", "family": "amorphous insulators on GaN and silicon carbide", "design": {"channel": "GaN", "host": "La", "guest": "Ga", "share": 0.3, "nitrogen": 0}, "what": "one cell of amorphous La₀.₇Ga₀.₃O₁.₅", "formula": "Ga12La28O60", "method": "Quenched from the melt with the learned potential PET-MAD, which also gave the vibrations, and relaxed with its cell in r²SCAN (our DFT code). The gap with vibrations is from one snapshot, so its difference from the gap at rest is noisy. A gap is at Γ. It passes over one filled level for every 20 anions, and up to as many empty ones that are spread over fewer than ten atoms. The optical permittivity is from r²SCAN in VASP.", "check_against_measurements": {"summary": "Barriers for holes were compared with 18 photoemission values from three groups, mostly of simple oxides on GaN. A change of insulator within one group's values was 0.63 eV off, against 1.03 eV for predicting no change, but among the metal oxides alone it was hardly better than predicting no change. Barriers for electrons failed the same check (1.6 eV off, no better than no change), and oxynitrides, the interface's own dipole and the other properties are unchecked.", "properties": {"barrier for holes": {"bar": "missed, with an error in a change of 0.63 eV, where 0.5 was allowed and predicting no change gives 1.03", "least_change_taken_as_resolved": "0.65 eV"}}, "failed": {"barrier for electrons": "an error in a change of 1.63 eV, against a bar of 0.50 and 1.60 for predicting no change"}}, "known_limit": "Against 12 measured cases on GaN and SiC, ten of this method's conduction edges were within about 0.8 eV, as often high as low. MgO's was about 3 eV too low, and that of an oxide of Al and Ti 1.5 eV too high. So a change in the barrier for electrons between insulators was no better than predicting none.", "caveats": ["By our own rule, a cell is partly crystallised if its cations' strongest Bragg peak is over half a perfect crystal's. Glassy ones have 0.15 to 0.4 of it, and some lie between.", "The hybrid's gaps of these glasses can miss those of real films by about 2 eV either way. Silica's is 9.9 eV against a measured 8.9 (Afanas'ev and Stesmans, 2000), and MgO's barriers on GaN are 2.3 eV for holes and 0.1 for electrons, against a measured 1.2 and 2.8 (Supardan and colleagues, 2019)."], "quench_ps": 13.8, "partly_crystallised": false, "density_g_cm3": 5.811, "optical_permittivity_zz": 3.975, "gap_ev": {"r2scan": 3.831, "hse06": 4.826, "dielectric_dependent_pbe0": 5.576, "dielectric_dependent_pbe0_with_vibrations": 5.208}, "cations": {"Ga": {"anions_around": 4.0, "median_bond_angstrom": 1.86}, "La": {"anions_around": 6.571, "median_bond_angstrom": 2.469}}, "largest_force_left_ev_angstrom": 0.025, "structure_from_learned_potential": {"lattice_angstrom": [[11.708, 0.0, 0.0], [0.0, 11.708, 0.0], [0.0, 0.0, 11.708]], "sites_fractional": [["La", 0.1509, 0.6746, 0.8066], ["La", 0.2124, 0.5034, 0.5017], ["O", 0.8993, 0.3507, 0.7105], ["Ga", 0.536, 0.7614, 0.6637], ["Ga", 0.0352, 0.9215, 0.6725], ["O", 0.856, 0.868, 0.3449], ["La", 0.4302, 0.6726, 0.2443], ["Ga", 0.2027, 0.9996, 0.2376], ["O", 0.4259, 0.5102, 0.1126], ["O", 0.9695, 0.7435, 0.8854], ["La", 0.9236, 0.4539, 0.2782], ["O", 0.0584, 0.5445, 0.6758], ["La", 0.0146, 0.2953, 0.5663], ["Ga", 0.698, 0.7638, 0.0966], ["O", 0.8584, 0.7872, 0.1059], ["O", 0.1865, 0.2901, 0.6902], ["O", 0.2244, 0.7192, 0.1678], ["La", 0.9432, 0.6505, 0.5491], ["O", 0.0659, 0.06, 0.6041], ["O", 0.6753, 0.4094, 0.5409], ["La", 0.3018, 0.9594, 0.7896], ["La", 0.6388, 0.1103, 0.943], ["La", 0.8739, 0.5978, 0.9992], ["O", 0.441, 0.1558, 0.4438], ["O", 0.0643, 0.9458, 0.1928], ["O", 0.6399, 0.0098, 0.4171], ["O", 0.711, 0.0142, 0.7717], ["O", 0.0694, 0.3418, 0.1853], ["La", 0.3561, 0.1688, 0.0404], ["O", 0.4659, 0.9925, 0.9028], ["La", 0.4658, 0.5813, 0.9318], ["O", 0.2539, 0.3223, 0.3927], ["Ga", 0.4148, 0.3121, 0.4119], ["O", 0.2412, 0.3349, 0.9608], ["Ga", 0.9575, 0.4787, 0.7804], ["La", 0.9963, 0.9127, 0.9903], ["La", 0.6748, 0.787, 0.4117], ["La", 0.9304, 0.0291, 0.4363], ["O", 0.3185, 0.6161, 0.3934], ["La", 0.6875, 0.2275, 0.4206], ["O", 0.6596, 0.6192, 0.0494], ["O", 0.2396, 0.1531, 0.2153], ["La", 0.6952, 0.3918, 0.7359], ["La", 0.4754, 0.0023, 0.2973], ["Ga", 0.5272, 0.8539, 0.9367], ["La", 0.0278, 0.7572, 0.2588], ["O", 0.2465, 0.9652, 0.3874], ["O", 0.3713, 0.0971, 0.6625], ["O", 0.5889, 0.2188, 0.6899], ["O", 0.4332, 0.7682, 0.0302], ["O", 0.2733, 0.6006, 0.9307], ["O", 0.8068, 0.6111, 0.4151], ["O", 0.1686, 0.8393, 0.6775], ["O", 0.0687, 0.1797, 0.4], ["O", 0.2616, 0.1308, 0.8728], ["O", 0.7683, 0.2554, 0.89], ["O", 0.677, 0.8741, 0.98], ["La", 0.7846, 0.8312, 0.7771], ["Ga", 0.6849, 0.5071, 0.422], ["O", 0.4602, 0.8238, 0.3853], ["O", 0.5217, 0.3263, 0.3042], ["La", 0.4073, 0.2763, 0.7509], ["O", 0.8431, 0.1708, 0.5512], ["O", 0.094, 0.7021, 0.4436], ["O", 0.4942, 0.2531, 0.9351], ["O", 0.4248, 0.8698, 0.643], ["La", 0.7626, 0.9934, 0.1943], ["La", 0.566, 0.0334, 0.6152], ["O", 0.9155, 0.8433, 0.6068], ["O", 0.0184, 0.4519, 0.453], ["O", 0.5526, 0.7452, 0.82], ["O", 0.5928, 0.579, 0.3165], ["O", 0.5, 0.4681, 0.7608], ["O", 0.3113, 0.6141, 0.646], ["O", 0.9544, 0.963, 0.8037], ["O", 0.401, 0.3978, 0.5484], ["O", 0.6659, 0.8383, 0.6147], ["O", 0.7437, 0.3913, 0.3206], ["Ga", 0.448, 0.5311, 0.623], ["La", 0.2481, 0.1238, 0.5125], ["O", 0.5506, 0.6364, 0.5713], ["O", 0.1942, 0.8543, 0.9387], ["O", 0.8258, 0.1407, 0.3035], ["O", 0.8204, 0.5616, 0.7902], ["La", 0.2954, 0.7863, 0.4985], ["O", 0.322, 0.955, 0.1413], ["La", 0.8699, 0.1396, 0.7566], ["Ga", 0.2833, 0.8194, 0.0631], ["La", 0.1883, 0.4956, 0.071], ["Ga", 0.162, 0.2552, 0.8463], ["O", 0.8193, 0.4218, 0.0979], ["O", 0.0308, 0.4871, 0.92], ["O", 0.8498, 0.0668, 0.03], ["O", 0.0194, 0.2071, 0.8805], ["Ga", 0.1485, 0.257, 0.2884], ["O", 0.5823, 0.0842, 0.1433], ["O", 0.6244, 0.8273, 0.2187], ["La", 0.9149, 0.2578, 0.0358], ["La", 0.6148, 0.4336, 0.1667], ["O", 0.009, 0.5875, 0.1581]]}, "structure_after_r2scan": {"lattice_angstrom": [[11.552, 0.096, 0.06], [0.096, 11.973, -0.125], [0.06, -0.125, 11.75]], "sites_fractional": [["La", 0.1535, 0.6665, 0.8056], ["La", 0.219, 0.5123, 0.4897], ["O", 0.9059, 0.3454, 0.7216], ["Ga", 0.5323, 0.7579, 0.66], ["Ga", 0.0319, 0.9113, 0.6705], ["O", 0.859, 0.8788, 0.3461], ["La", 0.4353, 0.681, 0.2414], ["Ga", 0.2004, 0.0021, 0.2366], ["O", 0.4318, 0.5112, 0.1126], ["O", 0.96, 0.7437, 0.8786], ["La", 0.9283, 0.4619, 0.2732], ["O", 0.0541, 0.5356, 0.6734], ["La", 0.0138, 0.3144, 0.5635], ["Ga", 0.6984, 0.7707, 0.0957], ["O", 0.86, 0.7903, 0.106], ["O", 0.1818, 0.269, 0.6901], ["O", 0.2286, 0.7372, 0.1788], ["La", 0.9476, 0.6516, 0.5485], ["O", 0.0684, 0.041, 0.5981], ["O", 0.6931, 0.423, 0.5495], ["La", 0.2952, 0.9516, 0.7867], ["La", 0.6396, 0.0988, 0.943], ["La", 0.8745, 0.6006, 0.0009], ["O", 0.4293, 0.1571, 0.4426], ["O", 0.0607, 0.9513, 0.1913], ["O", 0.6394, 0.0145, 0.4188], ["O", 0.7122, 0.0157, 0.766], ["O", 0.0701, 0.3387, 0.183], ["La", 0.3539, 0.1488, 0.0333], ["O", 0.4571, 0.9835, 0.9049], ["La", 0.4757, 0.5828, 0.9353], ["O", 0.2551, 0.3349, 0.3828], ["Ga", 0.4124, 0.31, 0.4136], ["O", 0.2484, 0.3255, 0.9445], ["Ga", 0.9584, 0.4761, 0.7847], ["La", 0.9937, 0.909, 0.9879], ["La", 0.6813, 0.7961, 0.4109], ["La", 0.9378, 0.0403, 0.4314], ["O", 0.3236, 0.6261, 0.39], ["La", 0.6904, 0.2405, 0.4323], ["O", 0.6607, 0.6275, 0.0543], ["O", 0.2412, 0.1513, 0.2143], ["La", 0.6971, 0.385, 0.7399], ["La", 0.4718, 0.006, 0.299], ["Ga", 0.5237, 0.8495, 0.9348], ["La", 0.0318, 0.7624, 0.2564], ["O", 0.2406, 0.9691, 0.3857], ["O", 0.3714, 0.0936, 0.6691], ["O", 0.5917, 0.2231, 0.6624], ["O", 0.4344, 0.7665, 0.032], ["O", 0.2795, 0.5959, 0.9304], ["O", 0.8073, 0.6224, 0.4179], ["O", 0.1645, 0.8267, 0.6791], ["O", 0.0744, 0.1894, 0.4036], ["O", 0.2342, 0.1072, 0.8851], ["O", 0.7626, 0.2454, 0.8912], ["O", 0.6757, 0.8715, 0.9753], ["La", 0.7815, 0.8342, 0.7756], ["Ga", 0.6877, 0.518, 0.4309], ["O", 0.4598, 0.8305, 0.3845], ["O", 0.5304, 0.3265, 0.3161], ["La", 0.4064, 0.2767, 0.7475], ["O", 0.8547, 0.1815, 0.5526], ["O", 0.0948, 0.7058, 0.4392], ["O", 0.4893, 0.231, 0.9205], ["O", 0.4192, 0.8644, 0.6405], ["La", 0.7613, 0.9982, 0.2005], ["La", 0.5644, 0.0324, 0.6125], ["O", 0.9091, 0.8362, 0.6103], ["O", 0.0203, 0.4626, 0.4474], ["O", 0.55, 0.7438, 0.8165], ["O", 0.595, 0.5835, 0.3216], ["O", 0.4995, 0.4643, 0.764], ["O", 0.3089, 0.6104, 0.646], ["O", 0.9583, 0.9638, 0.8032], ["O", 0.3996, 0.3987, 0.5494], ["O", 0.6608, 0.8359, 0.6124], ["O", 0.7505, 0.4006, 0.3305], ["Ga", 0.4482, 0.5283, 0.6283], ["La", 0.2427, 0.1244, 0.521], ["O", 0.5524, 0.6289, 0.5754], ["O", 0.1944, 0.8432, 0.938], ["O", 0.8251, 0.1474, 0.3044], ["O", 0.8146, 0.5458, 0.8074], ["La", 0.2909, 0.7927, 0.4927], ["O", 0.3217, 0.9576, 0.1377], ["La", 0.8765, 0.1391, 0.755], ["Ga", 0.2835, 0.822, 0.064], ["La", 0.1926, 0.4819, 0.0574], ["Ga", 0.1579, 0.2404, 0.8464], ["O", 0.8171, 0.4247, 0.0988], ["O", 0.0416, 0.4981, 0.9165], ["O", 0.8452, 0.0623, 0.0326], ["O", 0.0118, 0.2123, 0.8903], ["Ga", 0.1521, 0.2593, 0.2869], ["O", 0.5753, 0.0819, 0.1416], ["O", 0.6245, 0.8348, 0.2189], ["La", 0.9029, 0.2516, 0.0441], ["La", 0.6158, 0.4379, 0.1793], ["O", 0.0156, 0.5907, 0.1552]]}, "run_times": ["r²SCAN and HSE06 on the channel's crystal in our DFT code (4 atoms): 11 s on 16 vCPUs (Intel Xeon).", "melt, quench and vibrations of the glass with PET-MAD, 6 runs (100 atoms): 1,603 to 2,159 s each on 4 vCPUs (AMD EPYC).", "r²SCAN relaxation of the glass in our DFT code, 6 runs (100 atoms): 119 to 457 s each on 16 vCPUs (AMD EPYC, Intel Xeon).", "levels of the glass in our DFT code, once with HSE06 and twice with dielectric-dependent PBE0, 6 runs (100 atoms): 349 to 1,596 s each on 16 vCPUs (AMD EPYC, Intel Xeon).", "melt and quench of the insulator on the channel with PET-MAD, 10 runs (277 atoms): 1,409 to 2,857 s each on 16 vCPUs (AMD EPYC).", "r²SCAN relaxation of the stack in our DFT code, 10 runs (367 atoms): 384 to 1,024 s each on 16 vCPUs (AMD EPYC, Intel Xeon)."]}